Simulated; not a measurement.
{"formula": "KNa2SnF8", "space_group": "P2/m", "property": "orbital make-up of the electronic states", "method": {"name": "r²SCAN, with Löwdin's projections of the states", "program": "our DFT code", "known_error": "In our tests on 61 crystals, our DFT code and VASP agreed within 0.05 eV on a centre and 1 point on a share nine times in ten, but another choice of orbitals often changes a share by 10 to 60% of itself, and typically moves a centre by 0.1 eV, or by 0.3 for an early metal's d and 0.7 for a metal's p."}, "notes": ["Our DFT code projects the states on free atoms' orbitals, made orthogonal by Löwdin's method, and our own script averages over energy, so counts and shares are approximate.", "A shell's centre is the mean energy of the middle 80% of its filled states, over all its element's atoms, and its marks are the means around their 10% and 90% points. Its count includes its share of the bonds, so a formally empty shell has one too.", "What a shell has below the lowest energy that is counted, as in the 2s bands of N, O and F, is left out, so its count can be short.", "Energies are from the valence-band top, and states are counted down to −12 eV, or −17 for K 3p and Sn 5s. A shell may have gaps between its marks, so its centre is a mean and needn't be a level. Weight in a distant band can pull a mark far out, and the centre too.", "The shares of the highest filled and the lowest empty state are means over any states that are degenerate with them. Those within 0.3 eV can differ, since a flatter band nearby can outweigh that state.", "The rest of the states lies in shells that aren't named, such as most elements' outer s, or in no orbital, as between the atoms. Most metals' empty p shells aren't projected on, so their neighbours' counts and shares take in part of that weight.", "These states are calculated without spin–orbit coupling, which would split Sn 5p.", "The remaining notes are on the crystal's structure and ground state.", "Where the moments lie on non-metals, the gap in r²SCAN can be far narrower than a hybrid functional's.", "r²SCAN can choose the wrong magnetic order, or give one to a crystal that really has none."], "values": {"filled_shells": {"K 3p": {"electrons_per_atom": 6.0, "centre_eV": -9.14, "lower_mark_eV": -9.2, "upper_mark_eV": -9.1}, "Sn 5s": {"electrons_per_atom": 0.5, "centre_eV": -5.03, "lower_mark_eV": -5.1, "upper_mark_eV": -5.0}, "Sn 5p": {"electrons_per_atom": 0.7, "centre_eV": -2.75, "lower_mark_eV": -3.0, "upper_mark_eV": -1.8}, "F 2p": {"electrons_per_atom": 5.6, "centre_eV": -1.12, "lower_mark_eV": -3.0, "upper_mark_eV": -0.3}}, "shares_within_0.3_eV_of_the_valence_band_top_percent": {"F 2p": 99, "the rest": 1}, "shares_within_0.3_eV_of_the_conduction_band_bottom_percent": {"F 2p": 97, "the rest": 3}, "shares_of_the_highest_filled_state_percent": {"F 2p": 99, "the rest": 1}, "shares_of_the_lowest_empty_state_percent": {"F 2p": 97, "the rest": 3}}, "structure": {"cell": {"a": 4.98, "b": 7.55, "c": 4.988, "beta": 90.88}, "sites": [["K", "1a", 0, 0, 0], ["Na", "2l", 0.5, 0.2781, 0.5], ["Sn", "1b", 0, 0.5, 0], ["F", "2m", 0.3089, 0, 0.4485], ["F", "2n", 0.2487, 0.5, 0.3125], ["F", "4o", 0.2144, 0.3079, 0.8408]], "relaxed_in": "r²SCAN", "starting_structure": "a calculated one from the Alexandria database"}, "ground_state": {"method": "r²SCAN", "program": "our DFT code", "energy_above_hull_meV_per_atom": 21, "magnetic_order": "antiferromagnetic"}, "notes_on_the_results": {"notes": ["The highest energy at which K 3p holds most of the states is −9.08 eV, and the next band begins 3.95 eV above that."]}, "run_times": {"this_property": ["Our DFT code, r²SCAN single point with density of states (24 atoms, 60 k-points, 528-point k-mesh for the density of states, spin-polarised): 3.2 min on 16 vCPUs (Intel Xeon)."]}}